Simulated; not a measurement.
{"formula": "Li2Mg2PdAuGa2", "space_group": "P-4m2", "property": "Bader charges", "method": {"name": "r²SCAN, with Bader's analysis of the density", "program": "our DFT code", "known_error": "In our tests on over 100 crystals, our DFT code's and VASP's mean charges of an element differed by 0.01 e in the median, and by about 0.3 e at most, in perchlorates, where our DFT code's match a calculation with all the electrons."}, "notes": ["A Bader charge is not an oxidation state: in a salt it's usually smaller, and in an alloy it also counts how the atoms share the space.", "Our own script averages the atoms' charges, and gives any maximum of the density on a bond between two like atoms of a non-metal or metalloid to those atoms.", "Electrons between the atoms, as in an electride, count as an atom's unless the density has a maximum there.", "The values leave out spin–orbit coupling."], "values": {"mean_charges_e": {"Li": 0.85, "Mg": 1.55, "Pd": -1.93, "Au": -2.11, "Ga": -0.38}, "mean_basin_volumes_Å3": {"Li": 3.5, "Mg": 6.2, "Pd": 29.1, "Au": 32.9, "Ga": 21.2}}, "structure": {"cell": {"a": 4.433, "c": 6.299}, "sites": [["Li", "1a", 0, 0, 0], ["Li", "1c", 0.5, 0.5, 0.5], ["Mg", "2g", 0, 0.5, 0.2445], ["Pd", "1b", 0.5, 0.5, 0], ["Au", "1d", 0, 0, 0.5], ["Ga", "2g", 0, 0.5, 0.7623]], "relaxed_in": "r²SCAN", "starting_structure": "a calculated one from the Open Quantum Materials Database"}, "ground_state": {"method": "r²SCAN", "program": "our DFT code", "energy_above_hull_meV_per_atom": 7, "magnetic_order": "none"}, "run_times": {"this_property": ["Our DFT code, r²SCAN single point with Bader charges (8 atoms, 720 k-points): 30 s on 4 vCPUs (AMD EPYC)."]}}